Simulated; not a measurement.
{"property": "capture of carriers at a defect's level", "host": "polar orthorhombic HfO₂", "formula": "HfO2", "space_group": "Pca2_1", "defect": "N on a site of O", "symbol": "N_O", "level": "(+7/+6)", "lies_on": "site 2 of O's 2 kinds (4 Hf at a mean 2.18 Å in the crystal)", "series": ["Capture at the levels of N_O in polar orthorhombic HfO₂", "Capture at the (+7/+6) level of N_O in polar orthorhombic HfO₂, alone and with a neighbouring defect", "Capture at the (+7/+6) level of defects on a site of O in polar orthorhombic HfO₂", "Capture at the (+7/+6) level of N on an anion's site, in several hosts"], "method": "Every value is calculated by DFT, and not measured, in our plane-wave PAW DFT code. Each is under its method's name: the screened hybrid HSE06; DD-r²SCAN, which is r²SCAN with a share of 1/ε∞ = 0.212 of unscreened exact exchange; the middle-range hybrid HISS; or plain r²SCAN, whose gap is too narrow. The cell has 144 sites, on r²SCAN's lattice, with one mean-value k-point and smooth cutoffs centred on 510 eV (HSE06 and HISS) and 540 eV (DD-r²SCAN and r²SCAN). Each charge's start came from a search of many sites, shapes and spins in r²SCAN and HSE06, on an earlier build. HSE06 relaxed those starts. To find two states that a downhill path joins, one charge's structure is then given the other charge and relaxed. Each method relaxed both states at those spins, and followed each along the line through the minima, with closed shells kept unpolarised. Lower electronic states were searched for at both minima's structures, and not at the other points. The points take a looser SCF tolerance than the default, which moved a test's energy by under 0.2 meV. Where the carrier leaves its orbital on the defect, the difference of the two curves is extended as a straight line. Levels have Kumagai and Oba's correction (Phys. Rev. B 89, 195205), and count from that method's own band edges. The ions beyond the cell are added, as a second vibration that a point charge displaces, to the relaxation energies, Huang–Rhys factors, light, barriers and cross-sections. Cross-sections follow Alkauskas, Yan and Van de Walle (Phys. Rev. B 90, 075202), on each method's anharmonic curves. All take HSE06's electron–phonon coupling with the bands within 26 meV of the edge, uncorrected for the cell's charge, and a point charge's Sommerfeld factor at HSE06's harmonic mean mass. That analysis is by our own code. There is no spin–orbit coupling, dispersion term, vibrational entropy or narrowing of the gap by vibrations.", "lab_check": {"result": "This kind missed most of the marks that were set before it was compared with measurements. Only its levels passed. The figures are HSE06's, mostly for Si, Ge and GaN, and no gate oxide or silicon nitride was checked.", "levels": "Passed in HSE06 and DD-r²SCAN, and missed in the other two. 55 of 57 were found, and missed by 0.13 eV on average (10% of the gap), and by up to 0.67. DD-r²SCAN's missed by 0.13, HISS's by 0.18 and r²SCAN's by 0.28. Differences within a host missed by 0.14 eV, which is 90% of their mean size, though those over 0.2 eV had the right sign in 93% of pairs. The only three in oxides (Ga₂O₃ and ZnO) were all about 0.4 eV too shallow (34 to 71% of their depth). HSE06's gaps of GaN and AlN are 8% too narrow, and the other hybrids' 5 to 16% too wide. Oxides' gaps may be further off.", "relaxation_energies": "Missed. 20 were too large by 0.17 eV on average (53% of the measured mean), as an offset and not a factor, and the other hybrids' were larger still. In GaN about 0.07 eV of that comes from how the measured ones are defined. Changes within a host were good to 28%, and those over 0.1 eV had the right sign in 96% of pairs. Ten phonon energies were 37% too low, largely as they leave out the ions beyond the cell.", "light": "Missed. All 16 energies were too low, by 0.45 eV on average (17%; DD-r²SCAN's missed by 12% and HISS's by 11%) and by up to 1.3 in ZnO, though changes over 0.2 eV within a host all had the right sign. Ten widths in GaN were within 11% on average, but their order was unreliable.", "cross_sections": "Missed badly. 30 of 44 got a value. The 16 that release under three times their relaxation energy were off by a median factor of 10, and by up to 10⁵. The other 14 were off by a median factor of about 6,000, and by up to 10¹⁰ or more, nearly all too low, as were all 7 at attractive centres.", "barriers": "Missed. The cross-sections' own had a value for only 11, which missed by 0.02 eV on average, or as much as their size. Of the 16 classical barriers on the curves, 8 were under 0.1 eV, and the rest were 0.12 to 2.3 eV. So a high barrier or a small cross-section here doesn't show that the real capture is slow."}, "known_error": "A random sample, of 69 levels of 25 defects, was repeated in HSE06 in a cell about twice as large, at one k-point. In gaps over 2 eV the levels moved by 0.3% of the gap on average, the relaxation energies by 1.5% of their mean and the barriers by 5% of theirs. In narrower gaps those were 1.3%, 7% and 27%, the last mostly in a few cases. Cross-sections typically moved under twofold, but at worst by over 10⁵ (in Ge). By the later, fuller set of those repeats, about one in nine distances between the minima, and one in seven Huang–Rhys factors, moved by 10% or more. Searching 26 crossings in all coordinates changed their barriers by about 20% of their mean, and lowered 5 by over 0.1 eV. In a small cell, VASP's HSE06 repeated 172 sums of the two relaxation energies to 0.3% of their mean in the wider gaps, and to 0.5% in the narrower. In one more it ended in another electronic state, and was 55% higher. A barrier that rests on an extended curve is rough. Searching 61 defects again, with three times the random moves, found a lower state at 7 of their 183 stable charges (4%).", "definitions": "Q is the mass-weighted distance along the straight line from the higher charge's minimum (x = 0) to the lower's (x = 1). A charge's relaxation energy is its energy at the other's structure above its own minimum. Its phonon energy is from the cell's curvature along Q about that minimum, and its Huang–Rhys factor counts the phonons in its relaxation. A barrier on the curves is the least classical energy at which the two states meet, with the carrier at its band's edge. Tunnelling or a crossing off the line can make a real activation energy far lower, and a repulsive centre's field adds to it. Marcus's is (released − λ)²/4λ, for the mean relaxation energy λ, where the two are within twofold. A capture is inverted if it releases more than the final charge's relaxation energy. Light's energies are vertical ones, between the level and that band's edge. They're given where they lie in the gap and both charges keep the carrier on the defect, and don't show that it glows. A width is at half height, for a Gaussian. It takes one vibration along the line for all those in the cell, and so is narrower than they would give wherever soft and stiff ones both take part. A cross-section is for direct capture by many phonons alone, into one final structure, and is the coefficient over √(3kT/m), with the density-of-states mass. It leaves out capture through excited or hydrogen-like states, other vibrations, Auger capture and light, so a real one can be far larger. The carrier is taken to be in its band, though many oxides trap holes by themselves. A host's atom between the sites, with an empty site beside it, has sometimes just swung aside by about 1 Å, with its bonds whole. A small v is a vacancy.", "notes_with_values_in_HSE06_unless_they_name_another_method": ["Some of these results are doubtful; see the notes after them."], "band_gap_eV": {"HSE06": 6.09, "DD-r²SCAN": 6.88, "HISS": 6.97, "r²SCAN": 4.94}, "level_above_valence_band_eV": {"HSE06": 1.36, "DD-r²SCAN": 1.6, "HISS": 1.88, "r²SCAN": 0.4}, "distance_between_the_minima_u½Å": {"HSE06": 7.58, "DD-r²SCAN": 7.58, "HISS": 7.62, "r²SCAN": 7.28}, "longest_move_of_an_atom_Å": {"HSE06": 0.82, "DD-r²SCAN": 0.81, "HISS": 0.82, "r²SCAN": 0.8}, "part_of_each_relaxation_energy_from_ions_beyond_the_cell_eV": 0.29, "states": [{"charge": 7, "net_spin_μB": 0, "structure_in_HSE06": "One N lies between the sites, with 4 O at 1.33 to 1.37 Å and 5 Hf at 2.75 to 2.93 Å. One O lies between the sites, with 1 N at 1.33 Å, 6 O at 2.17 to 2.79 Å and 3 Hf at 2.21 to 2.62 Å. A 3-fold site of O is empty, 2.31 Å from the N and 1.18 Å from the O. A 4-fold site of O is empty, 1.84 Å from the N and 1.79 Å from the O. The two empty sites are 2.82 Å apart. Those two atoms are 1.33 Å apart. Of the host's other atoms, these have drawn together: Hf–O from 3.25 to 2.25 Å, Hf–O from 3.25 to 2.72 Å, Hf–O from 3.25 to 2.24 Å, Hf–O from 3.25 to 2.35 Å and Hf–O from 3.25 to 2.72 Å. Of the host's other atoms, these have drawn apart: O–Hf from 2.23 to 3.14 Å and Hf–O from 2.24 to 3.30 Å.", "relaxation_energy_eV": {"HSE06": 2.66, "DD-r²SCAN": 2.71, "HISS": 3.13, "r²SCAN": 1.8}, "phonon_energy_meV": {"HSE06": 52, "DD-r²SCAN": 52, "HISS": 57, "r²SCAN": 47}, "Huang_Rhys_factor": {"HSE06": 49.0, "DD-r²SCAN": 50.0, "HISS": 54.0, "r²SCAN": 36.0}}, {"charge": 6, "net_spin_μB": 1, "structure_in_HSE06": "One N lies between the sites, with 3 O at 1.30 to 1.32 Å and 5 Hf at 2.78 to 2.85 Å. One O lies between the sites, with 1 N at 1.30 Å, 6 O at 2.20 to 2.85 Å and 3 Hf at 2.20 to 2.64 Å. A 3-fold site of O is empty, 2.30 Å from the N and 1.16 Å from the O. A 4-fold site of O is empty, 1.99 Å from the N and 1.82 Å from the O. The two empty sites are 2.82 Å apart. Those two atoms are 1.30 Å apart. Of the host's other atoms, these have drawn together: Hf–O from 3.25 to 2.65 Å, Hf–O from 3.25 to 2.31 Å and Hf–O from 3.25 to 2.40 Å. Of the host's other atoms, these have drawn apart: O–Hf from 2.23 to 3.13 Å.", "relaxation_is_a_rough_one_from_an_extended_curve_in": "r²SCAN", "relaxation_energy_eV": {"HSE06": 3.79, "DD-r²SCAN": 4.07, "HISS": 4.11, "r²SCAN": 4.34}, "phonon_energy_meV": {"HSE06": 24, "DD-r²SCAN": 24, "HISS": 25, "r²SCAN": 23}, "Huang_Rhys_factor": {"HSE06": 150.0, "DD-r²SCAN": 160.0, "HISS": 160.0, "r²SCAN": 180.0}}], "electron_capture": {"reaction": "N_O(+7) + e⁻ → N_O(+6)", "centre": "attractive", "energy_released_eV": {"HSE06": 4.73, "DD-r²SCAN": 5.28, "HISS": 5.09, "r²SCAN": 4.54}, "barrier_rests_on_an_extended_curve_in": "HSE06, DD-r²SCAN, HISS and r²SCAN", "barrier_on_the_curves_eV": {"HSE06": 0.0, "DD-r²SCAN": 0.01, "HISS": 0.0, "r²SCAN": 0.0}, "Marcus's_barrier_eV": {"HSE06": 0.18, "DD-r²SCAN": 0.26, "HISS": 0.15}, "emitted_light_eV": {"HSE06": 0.94, "DD-r²SCAN": 1.21, "HISS": 0.98}, "no_cross_section": "No usable electron–phonon coupling was obtained."}, "hole_capture": {"reaction": "N_O(+6) + h⁺ → N_O(+7)", "centre": "repulsive", "energy_released_eV": {"HSE06": 1.36, "DD-r²SCAN": 1.6, "HISS": 1.88, "r²SCAN": 0.4}, "Marcus's_barrier_eV": {"HSE06": 0.27, "DD-r²SCAN": 0.24, "HISS": 0.21}, "absorbed_light_that_frees_the_carrier_eV": {"HSE06": 5.15, "DD-r²SCAN": 5.67, "HISS": 5.99}, "no_cross_section": "No usable electron–phonon coupling was obtained."}, "agreement_between_methods": {"the_level_lies": {"in the gap's lower half": "HSE06, DD-r²SCAN, HISS and r²SCAN"}, "the_lower_barrier_on_the_curves_is": {"the electron's": "HSE06, DD-r²SCAN, HISS and r²SCAN"}, "the_electron's_capture_is": {"inverted": "HSE06, DD-r²SCAN, HISS and r²SCAN"}, "the_hole's_capture_is": {"not inverted": "HSE06, DD-r²SCAN, HISS and r²SCAN"}, "range_of_λ_among_the_hybrids_as_percent_of_its_mean": 12}, "atoms_in_HSE06": {"orbital_that_takes_the_carrier": "By Löwdin's projections at x = 0.43 and one k-point, which can make like atoms differ, it has 36% on N1 (mostly p), 32% on O2 (mostly p), 6% on O1 (mostly p) and 5% on O4 (mostly p), and 1% on the half of the atoms that is furthest from the defect.", "bonds_and_near_distances_that_change_most_Å_from_+7_to_+6": ["O2–N1 1.356 → 2.377", "Hf8–O2 3.301 → 2.321", "Hf1–O5 2.251 → 2.649", "Hf8–O11 2.724 → 3.048", "Hf6–O12 2.717 → 2.982", "O10–Hf9 2.490 → 2.297"], "columns": "atom | place at x = 0, in Å from the defect's middle | move to x = 1, in Å | moments at x = 0 and 1, in μB | Bader charges likewise", "nearest_atoms": ["N1 | -0.62 0.35 -0.83 | 0.05 -0.16 -0.17 | 0.00 0.45 | 0.88 0.71", "O1 | 0.12 -0.37 0.03 | -0.09 0.00 -0.01 | 0.00 0.14 | -0.78 -0.76", "O2 | -1.37 1.21 -0.09 | -0.58 0.46 0.34 | 0.00 0.07 | -0.79 -1.36", "O3 | 0.18 1.10 -1.64 | -0.01 -0.03 0.00 | 0.00 0.12 | -0.81 -0.79", "O4 | -1.38 -0.49 -1.60 | 0.06 -0.10 -0.14 | 0.00 0.13 | -0.81 -0.78", "Hf1 | -0.95 0.14 1.90 | -0.16 0.20 -0.13 | 0.00 0.01 | 2.75 2.75", "O5 | 0.73 -1.09 2.74 | 0.09 -0.03 0.07 | 0.00 0.00 | -1.42 -1.41", "O6 | 0.64 -3.43 0.15 | 0.02 -0.03 0.01 | 0.00 0.00 | -1.39 -1.39", "Hf2 | -0.54 -2.55 -1.28 | 0.01 -0.06 0.01 | 0.00 0.01 | 2.76 2.75", "Hf3 | 2.19 0.14 -1.13 | 0.03 0.01 0.01 | 0.00 0.01 | 2.75 2.74", "O7 | 0.46 1.52 2.49 | -0.04 0.00 -0.03 | 0.00 0.00 | -1.39 -1.40", "Hf4 | 1.85 -2.41 1.48 | 0.00 0.00 0.01 | 0.00 0.00 | 2.78 2.78", "O8 | 0.10 3.65 0.71 | -0.02 0.03 0.04 | 0.00 0.00 | -1.37 -1.37", "O9 | 1.11 -1.39 -1.96 | 0.02 -0.02 0.04 | 0.00 0.00 | -1.37 -1.37", "Hf5 | -0.81 3.12 -1.00 | -0.10 -0.05 0.11 | 0.00 0.01 | 2.75 2.76", "Hf6 | -3.45 0.33 -1.04 | 0.08 0.08 0.01 | 0.00 0.01 | 2.79 2.79", "Hf7 | -0.63 -2.40 4.00 | -0.01 0.04 -0.04 | 0.00 0.00 | 2.79 2.80", "O10 | -4.39 1.53 0.23 | -0.21 -0.12 -0.03 | 0.00 0.00 | -1.37 -1.37", "Hf8 | -3.62 2.90 1.63 | 0.03 -0.13 -0.16 | 0.00 0.01 | 2.80 2.81", "O11 | -1.73 4.28 3.01 | 0.13 0.10 0.11 | 0.00 0.00 | -1.39 -1.37", "O12 | -5.21 -1.11 0.45 | -0.08 -0.11 0.12 | 0.00 0.00 | -1.40 -1.38", "Hf9 | -6.21 0.37 1.48 | -0.02 0.01 -0.02 | 0.00 0.00 | 2.81 2.81"]}, "curves_in_HSE06": {"columns": "x | Q in u½Å | the cell's energy in eV above its own minimum, of N_O(+7) | of N_O(+6). Brackets mark a point that the curve leaves out, as one charge's electrons are changing their state there or before it, and a dash one that wasn't obtained.", "points": ["-0.29 | -2.20 | 2.672 | (6.181)", "-0.23 | -1.76 | 1.455 | (4.964)", "-0.17 | -1.26 | 0.627 | (4.135)", "-0.12 | -0.92 | 0.301 | (3.807)", "0.00 | 0.00 | 0.000 | (3.501)", "0.14 | 1.08 | 0.228 | 2.921", "0.29 | 2.17 | 0.678 | 1.704", "0.43 | 3.25 | 1.146 | 0.926", "0.57 | 4.33 | 1.553 | 0.485", "0.71 | 5.42 | 1.881 | 0.224", "0.86 | 6.50 | 2.142 | 0.063", "1.00 | 7.58 | 2.363 | 0.000", "1.22 | 9.26 | (2.790) | 0.229", "1.34 | 10.19 | (3.241) | 0.653", "1.47 | 11.15 | (4.055) | 1.467", "1.58 | 11.99 | (5.253) | 2.681"]}, "host_crystal": {"primitive_cell_Å": ["0.0000 5.0301 0.0000", "0.0000 0.0000 5.0588", "5.2461 0.0000 0.0000"], "supercell_matrix": [[-2, 1, -1], [1, -2, -1], [-1, -2, 1]], "nearest_image_Å": 12.4, "means_over_directions_in_r²SCAN": {"optical_permittivity": 4.71, "static_permittivity": 21.6, "mean_longitudinal_optical_phonon_meV": 81}, "masses_of_one_band_and_valley_in_HSE06": {"electron": {"density_of_states": 1.9, "harmonic_mean": 1.8}, "hole": {"density_of_states": 3.5, "harmonic_mean": 1.9}}}, "notes_on_the_results": {"notes_with_values_in_HSE06_unless_they_name_another_method": ["In N_O(+7), N has left its site.", "At the other charge's structure N_O(+7) has a lower electronic state than the one whose values are given: by 0.18 eV in HSE06 (net spin 0 μB), 0.26 eV in DD-r²SCAN (net spin 0 μB), 0.24 eV in HISS (net spin 0 μB) and 0.19 eV in r²SCAN (net spin 0 μB).", "In N_O(+6), N has left its site.", "N_O(+6) is never the lowest charge (a negative U), by at least 0.88 eV: +7 and +5 are equal at 0.48 eV from the valence band's edge.", "When the lowest N_O(+7) was given an electron, it relaxed to a state 2.90 eV above the lowest N_O(+6).", "In HSE06, DD-r²SCAN, HISS and r²SCAN the charge correction of N_O(+7) is large or fits poorly, so the level is less sure.", "In HSE06, DD-r²SCAN, HISS and r²SCAN the charge correction of N_O(+6) is large or fits poorly, so the level is less sure.", "In HSE06, DD-r²SCAN and HISS the carrier changes its orbital on the defect between the minima. The curves keep to one orbital, so barriers beyond that change are less sure.", "In HSE06, DD-r²SCAN, HISS and r²SCAN an atom moves by over 0.6 Å, so one straight vibration describes the change only roughly.", "In r²SCAN the relaxation energy of N_O(+7) is from a calculated point that the curves leave out, where the carrier has partly spread. The extended curve passes above it, at 2.07 eV, since the spreading lowers that point and the extension can overshoot.", "At charges of +5 and above the search for structures is much less sure in this polar host."]}, "run_times": ["HSE06 relaxation and search for lower electronic states in our DFT code, 4 runs (144 atoms): 34 to 44 s each on one H100.", "HSE06 in our DFT code: both charges' relaxations, the points of both curves, and the searches for lower electronic states (144 atoms): 323 s on one H100.", "HSE06 relaxation of the perfect supercell, and band edges in the primitive cell, in our DFT code (144 atoms): 20 s on one H200.", "HSE06 electron–phonon couplings with the band edges in our DFT code (144 atoms): 81 s on one H100.", "DD-r²SCAN in our DFT code: both charges' relaxations, the points of both curves, and the searches for lower electronic states (144 atoms): 448 s on one H100.", "DD-r²SCAN relaxation of the perfect supercell, and band edges in the primitive cell, in our DFT code (144 atoms): 23 s on one H200.", "HISS in our DFT code: both charges' relaxations, the points of both curves, and the searches for lower electronic states (144 atoms): 424 s on one H100.", "HISS relaxation of the perfect supercell, and band edges in the primitive cell, in our DFT code (144 atoms): 46 s on one H200.", "r²SCAN in our DFT code: both charges' relaxations, the points of both curves, and the searches for lower electronic states (144 atoms): 1,510 s on 32 vCPUs (AMD EPYC 9755).", "r²SCAN relaxation of the perfect supercell, and band edges in the primitive cell, in our DFT code (144 atoms): 34 s on 32 vCPUs (AMD EPYC)."]}